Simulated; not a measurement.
{"formula": "CaRuF6", "space_group": "R-3", "property": "band gap", "method": {"name": "HSE06, without phonons or spin–orbit coupling", "program": "dft", "known_error": "In our one test on a magnet of a 4d or 5d metal HSE06's gap was about 2 eV wider than the measured one, and in 44 magnetic insulators of 3d metals it missed by 0.7 eV on average."}, "notes": ["The least direct gap is taken within one spin.", "Coordinates of k are in the reciprocal axes of the conventional cell.", "The remaining notes are on the crystal's structure and ground state.", "r²SCAN can choose the wrong magnetic order, or give one to a crystal that really has none."], "caution": "The crystal's structure or ground state is in some doubt; see the notes after the results.", "structure": {"cell": {"a": 5.289, "c": 14.831}, "sites": [["Ca", "3a", 0, 0, 0], ["Ru", "3b", 0, 0, 0.5], ["F", "18f", 0.0332, 0.3813, 0.2434]], "relaxed_in": "r²SCAN", "starting_structure": "a calculated one, made by putting other elements into a structure from the Materials Project or the Crystallography Open Database and relaxing it with the learned potential PET-OMat"}, "values": {"band_gap_eV": 2.46, "gap_type": "indirect", "valence_top_at": "zone-boundary point k = (0, 0, 1.5)", "conduction_bottom_at": "zone-boundary point k = (0, 0.5, 1)", "least_direct_gap_eV": 2.53, "least_direct_gap_at": "zone-boundary point k = (0.5, 0, 0.5)"}, "ground_state": {"method": "r²SCAN", "program": "dft", "energy_above_hull_meV_per_atom": 0, "band_gap_eV": 0.62, "magnetic_order": "ferromagnetic", "kind_of_order_is_decided_in_this_method": false}, "notes_on_the_results": {"notes": ["Both edges belong to the minority spin.", "The remaining notes are on the crystal's structure and ground state.", "The magnetic order is undecided, since the lowest states are too close to rank with confidence.", "A distortion to a lower symmetry strains the crystal by up to 0.8% and shifts atoms by up to 0.03 Å, which is averaged out in the structure that is given.", "The ground state leaves out spin–orbit coupling, which is strong on Ru, and can change or remove the moments, and with them the order and any gap."]}, "run_times": {"this_property": ["HSE06 single point with band energies (8 atoms, 60 k-points, bands at 10 k-points, spin-polarised): 36 s on 16 vCPUs (AMD EPYC)."]}}